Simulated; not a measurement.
{"what": "The least recoil energy that knocks GeF off a surface, as in sputtering and in the ion step of plasma atomic layer etching", "surface": "bare Ge(100), with buckled dimers (p(2×2)), then modified (added F: 4 in the cell, or 3.1 per nm²)", "kick": "It's given to the group GeF, led by its Ge, along the outward normal. All its atoms get the same velocity, whereas a real collision usually hits one. Of a recoil of the Ge alone, only 79% would be the motion of the group as a whole, so its threshold could be quite different.", "series": "Other records change the material, its ending, the modifier, its coverage, the kicked atoms or the angle.", "method": "Born–Oppenheimer molecular dynamics in plane-wave PAW DFT, with r²SCAN in VASP, a cutoff of 400 eV and no dipole correction. It has a shifted 2×2 mesh, Gaussian smearing of 0.08 eV, whose free energy it follows, and the PAW files F, Ge and H.", "search": "The kicked atoms are given one common velocity, and the rest start still, at 0 K. Velocity Verlet moves them on VASP's forces, with no thermostat and a time step that keeps each move under about 0.1 Å. As bonds stretch, the electrons are solved again from spin-polarised starts, and a lower state is taken. A trial near the threshold then goes back to about where that state became the lower. The energy that it still gains is added to the outward motion of the kicked atoms and their ligands. A trial ends once the leading atom has turned back, or has come clear, with whatever it carries, by 2.5 Å more than the covalent radii's sum and at least 4 Å, or by 0.8 Å less once it's over the whole slab and pulled by under 0.2 eV/Å. One that does neither in 1.6 ps or 700 steps, or that nears the slab's next image, counts as not leaving. One that is clear counts as leaving if it has energy to spare. That is its kinetic energy along the normal, less the binding that remains and the numerical drift of the total energy, of which a hot molecule, or one with atoms that weren't kicked, is charged only its rise's share. The binding comes from the slab and the fragment calculated apart, each neutral and as it stands. Kicks are tried until one that takes it off and one that doesn't lie within 6%. That assumes that a stronger kick never does less, which can fail where the atom runs into others or can take them with it. Where that seemed likely, a weaker kick was tried too.", "limits": "This is one site and one direction, and counts only the first flight. What leaves is taken to be neutral, and the electrons stay in their lowest state that was found. Their total spin is free to change, which a real flight may be too quick for, and would then cost more. There are no vibrations, which would spread the threshold, and no spin–orbit coupling, which would lower it for a heavy open-shell atom. It isn't the ion energy at which sputtering begins, since an ion passes on only part of its energy, and that has to be turned outwards.", "check_against_measurements": "Three thresholds in r²SCAN were checked against electron-beam damage. A threshold's largest part is the energy to free an atom, which was checked by 24 elements' cohesive energies, without zero-point or spin–orbit terms. In r²SCAN those are a mean of 0.36 eV (6%) off, and the differences between elements 0.51 eV (25%), of which 94% have the right sign. The three thresholds meet the marks that were set beforehand, but those differences miss theirs, of 20%, so a comparison between elemental solids is rough. Ge's own cohesive energy is 3.89 eV, 0.8% over its sublimation enthalpy at 298 K (CODATA, 1989). Its bonds to other elements weren't checked.", "slab": "F₄Ge₅₆H₁₆, over 128 Å². The slab was cut from the bulk crystal, with 7 atomic layers and an H-capped back. The lowest 2 layers and their H are held. Of the surface before its modification: The p(2×2) buckling stands in for the real face's closely related c(4×2). The modified layer is the lowest, in r²SCAN+rVV10 in our DFT code, of those that learned potentials proposed after 5,568 trial structures. A plasma leaves a layer that is less ordered, and often thicker. Its lattice is r²SCAN+rVV10's, from our DFT code. Its free atoms were relaxed in r²SCAN in VASP, to a largest force of 0.04 eV/Å.", "threshold_in_r²SCAN": {"eV": 5.52, "between_eV": [5.371, 5.666], "found": "as the middle of those two kicks, to within 2.7%", "the_Ge_leaves_just_above_it_as": "GeF", "ratio_to_the_frozen_removal_energy": 1.21, "note": "After a kick of 5.371 eV, GeF turns back, with any bonds to the slab stretched far or broken. It then still has 0.6 eV of sideways motion, and wasn't followed further, so it might bounce off, and a kick under this threshold remove it in the end."}, "the_kicked_atoms": {"about": "In r²SCAN, before the kick. Bonds are judged by distance, up to 1.25 times the covalent radii's sum, but none is counted between a compound's cations, and only one for an H on a non-metal. Bader's charges scatter by about 0.1 e between like atoms, and divide a bond between the host's own atoms unreliably.", "kicked_mass_Da": 91.6, "depth_of_the_Ge_under_the_highest_atom_Å": 1.67, "bonds_to_the_rest_Å": {"Ge–Ge": [2.46, 2.46, 2.52]}, "bonds_within_the_group_Å": {"Ge–F": [1.77]}, "Bader_charges_e": {"the_kicked_Ge": 0.63, "the_whole_group": -0.04, "mean_of_the_atoms_that_hold_it": {"Ge": 0.16}}, "the_slab's_gap_on_these_k_points_eV": 0.67}, "frozen_removal_energy": {"about": "The energy to take the kicked atoms far away with every atom frozen, theirs and the slab's, as single points on the r²SCAN structure. The slab and the free atoms are each neutral, and each the lowest that a few starting spins led to. The other methods start from r²SCAN's electronic states, and only rVV10 has long-range dispersion. Nothing relaxes, so it's more than a desorption energy.", "eV": {"r²SCAN": 4.55, "r²SCAN+rVV10": 4.72, "PBEsol": 4.4, "RPBE": 3.5, "HSE06": 4.68}, "the_methods": "agree that it costs energy", "spread_eV": 1.23, "spread_%_of_r²SCAN's": 26.9, "moments_in_r²SCAN_μB": {"free GeF": 1, "the slab that is left": 0.01}, "note": "A level of the slab's is partly filled, by the smearing or at only some k-points, so its moment isn't an isolated vacancy's."}, "trials_in_r²SCAN": [{"kick_eV": 5.371, "outcome": "the Ge turned back, while still moving fast sideways", "after_fs": 420, "steps_calculated": 141, "highest_rise_of_the_group's_centre_Å": 4.12, "gained_by_changes_of_spin_state_eV": 0.02, "drift_of_the_total_energy_%_of_the_kick": 1.7}, {"kick_eV": 5.666, "outcome": "GeF leaves", "after_fs": 220, "steps_calculated": 79, "highest_rise_of_the_group's_centre_Å": 4.01, "kinetic_energy_along_the_normal_eV": 0.48, "binding_that_remains_eV": 0.29, "spare_eV": 0.12, "gained_by_changes_of_spin_state_eV": 0.03, "drift_of_the_total_energy_%_of_the_kick": 1.4}, {"kick_eV": 6.671, "outcome": "GeF leaves", "after_fs": 160, "steps_calculated": 60, "highest_rise_of_the_group's_centre_Å": 4.01, "kinetic_energy_along_the_normal_eV": 1.72, "binding_that_remains_eV": 0.23, "spare_eV": 1.41, "gained_by_changes_of_spin_state_eV": 0.01, "drift_of_the_total_energy_%_of_the_kick": 1.2}], "the_slowest_flight_that_left": {"about": "In r²SCAN, after the kick of 5.666 eV. The rise, the kinetic energy and the pull are along the normal, for the centre of mass of the kicked atoms with any ligands that hung on them, less any that have broken away. Their moment is that within the PAW spheres, which hold only part of it.", "columns": ["fs", "rise_Å", "kinetic_energy_eV", "the_cell's_potential_energy_eV", "pull_back_eV_per_Å", "moment_μB"], "rows": [[15.83, 0.53, 4.91, 0.76, 2.59, 0.0], [33.5, 1.05, 3.32, 2.21, 3.2, 0.0], [53.11, 1.53, 2.39, 2.94, 1.25, 0.17], [76.0, 2.01, 1.87, 3.32, 1.0, 0.18], [105.42, 2.55, 1.36, 3.72, 0.91, 0.18], [134.84, 3.01, 0.97, 4.03, 0.77, 0.19], [174.07, 3.52, 0.66, 4.43, 0.52, 0.24], [219.84, 4.01, 0.48, 4.75, 0.2, 0.31]], "hardest_pull_eV_per_Å": 3.23, "at_a_rise_of_Å": 0.97, "as_GeF_comes_clear": {"angle_from_the_normal_deg": 18, "kinetic_energy_of_its_sideways_motion_eV": 0.05, "kinetic_energy_of_its_rotation_and_vibration_eV": 0.12, "kinetic_energy_of_the_slab_eV": 0.34, "largest_move_of_an_atom_of_the_slab_Å": 1.65}}, "tests_of_the_method": {"The frozen removal energy in r²SCAN on a Γ-centred 3×3 mesh": {"eV": 4.64, "difference_eV": 0.09, "difference_%": 1.9}}, "structure": {"about": "In Å, with atoms counted from 0.", "cell": [[11.313, 0.0, 0.0], [0.0, 11.313, 0.0], [0.0, 0.0, 24.8]], "symbols": ["Ge", "Ge", "Ge", "Ge", "Ge", "Ge", "Ge", "Ge", "Ge", "Ge", "Ge", "Ge", "Ge", "Ge", "Ge", "Ge", "H", "H", "H", "H", "H", "H", "H", "H", "H", "H", "H", "H", "H", "H", "H", "H", "Ge", "Ge", "Ge", "Ge", "Ge", "Ge", "Ge", "Ge", "Ge", "Ge", "Ge", "Ge", "Ge", "Ge", "Ge", "Ge", "Ge", "Ge", "Ge", "Ge", "F", "F", "Ge", "Ge", "Ge", "Ge", "Ge", "Ge", "Ge", "Ge", "Ge", "Ge", "Ge", "Ge", "Ge", "Ge", "Ge", "Ge", "Ge", "Ge", "Ge", "Ge", "F", "F"], "positions": [[8.485, 5.657, 2.938], [0.0, 8.485, 2.938], [8.485, 0.0, 2.938], [0.0, 2.828, 2.938], [2.828, 5.657, 2.938], [5.657, 8.485, 2.938], [2.828, 0.0, 2.938], [5.657, 2.828, 2.938], [9.899, 4.243, 4.352], [1.414, 7.071, 4.352], [9.899, 9.899, 4.352], [1.414, 1.414, 4.352], [4.243, 4.243, 4.352], [7.071, 7.071, 4.352], [4.243, 9.899, 4.352], [7.071, 1.414, 4.352], [7.63, 4.815, 2.007], [9.34, 6.498, 2.007], [0.842, 9.34, 2.007], [10.472, 7.63, 2.007], [7.648, 10.459, 2.0], [9.322, 0.855, 2.0], [10.459, 1.992, 2.0], [0.855, 3.665, 2.0], [1.992, 4.802, 2.0], [3.665, 6.511, 2.0], [4.802, 7.648, 2.0], [6.511, 9.322, 2.0], [1.974, 10.472, 2.007], [3.683, 0.842, 2.007], [4.815, 1.974, 2.007], [6.498, 3.683, 2.007], [-0.034, 5.691, 5.774], [2.817, 8.496, 5.759], [11.341, -0.028, 5.764], [2.841, 2.816, 5.773], [1.4, 4.258, 7.115], [4.249, 7.064, 7.105], [1.428, 9.886, 7.246], [4.233, 1.425, 7.284], [2.863, 5.633, 8.5], [5.679, 8.451, 8.499], [2.792, 0.005, 8.725], [5.652, 2.866, 8.726], [4.278, 4.401, 10.103], [6.911, 7.036, 10.099], [4.292, 9.854, 10.046], [7.117, 1.366, 10.046], [5.302, 6.013, 11.774], [8.047, 8.921, 11.191], [6.265, -0.607, 11.234], [9.268, 2.046, 10.955], [8.393, 8.563, 12.892], [5.853, -0.197, 12.905], [-5.691, 0.034, 5.774], [-2.84, 2.839, 5.759], [5.684, -5.684, 5.764], [-2.816, -2.841, 5.773], [-4.257, -1.399, 7.115], [-1.408, 1.407, 7.105], [-4.228, 4.229, 7.246], [-1.424, -4.232, 7.284], [-2.794, -0.023, 8.5], [0.022, 2.795, 8.499], [-2.865, -5.652, 8.725], [-0.004, -2.79, 8.726], [-1.379, -1.255, 10.103], [1.254, 1.379, 10.099], [-1.365, 4.198, 10.046], [1.46, -4.291, 10.046], [-0.354, 0.356, 11.774], [2.39, 3.264, 11.191], [0.608, -6.264, 11.234], [3.612, -3.611, 10.955], [2.736, 2.906, 12.893], [0.196, -5.854, 12.905]], "held_atoms": [0, 1, 2, 3, 4, 5, 6, 7, 8, 9, 10, 11, 12, 13, 14, 15, 16, 17, 18, 19, 20, 21, 22, 23, 24, 25, 26, 27, 28, 29, 30, 31], "kicked_atoms": [50, 53], "direction_of_the_kick": [0, 0, 1], "moves_of_over_0.2_Å_by_the_end_of_the_trial_at_5.666_eV": {"Ge 41": [0.02, 0.14, 0.25], "Ge 42": [0.15, -0.05, 0.15], "Ge 43": [0.05, -0.15, 0.15], "Ge 45": [0.09, 0.16, 0.19], "Ge 46": [0.37, 0.41, 0.37], "Ge 47": [-0.41, -0.37, 0.37], "Ge 49": [0.15, -0.15, 0.8], "Ge 50": [-0.14, 0.14, 4.09], "Ge 51": [-0.27, -0.16, -0.04], "F 52": [1.08, -1.06, -0.65], "F 53": [1.13, -1.13, 3.69], "Ge 62": [-0.14, -0.02, 0.25], "Ge 66": [-0.16, -0.09, 0.19], "Ge 73": [0.16, 0.27, -0.04]}}, "run_times": ["r²SCAN relaxation in VASP (76 atoms): 670 s on 32 vCPUs (Intel Xeon).", "single point in VASP (r²SCAN), 6 runs (74 to 76 atoms): 88 to 803 s each on 32 vCPUs (AMD EPYC, Intel Xeon).", "single points of a free atom or molecule in VASP, in several spin states (r²SCAN), 3 runs (2 atoms): 64 to 76 s each on 16 vCPUs (AMD EPYC).", "a leg of a r²SCAN trajectory in VASP, 7 runs (76 atoms): 2,288 to 4,589 s each on 32 vCPUs (AMD EPYC, Intel Xeon).", "single points in VASP (r²SCAN, r²SCAN+rVV10, PBEsol, RPBE), 2 runs (74 to 76 atoms): 148 to 184 s each on 32 vCPUs (AMD EPYC, Intel Xeon).", "single points of a free atom or molecule in VASP, in several spin states (r²SCAN, r²SCAN+rVV10, PBEsol, RPBE) (2 atoms): 96 s on 16 vCPUs (Intel Xeon).", "r²SCAN single point in VASP, with Bader's charges by critic2 (76 atoms): 122 s on 32 vCPUs (Intel Xeon).", "single points in VASP (r²SCAN, HSE06), 2 runs (74 to 76 atoms): 840 to 1,435 s each on 32 vCPUs (Intel Xeon).", "single points of a free atom or molecule in VASP, in several spin states (r²SCAN, HSE06) (2 atoms): 138 s on 16 vCPUs (Intel Xeon)."]}